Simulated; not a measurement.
{"formula": "AgCd2AlS4", "space_group": "I-42m", "property": "Seebeck coefficient against doping and temperature", "of": {"carriers": "holes"}, "method": {"name": "Boltzmann equation at a constant relaxation time, on HSE06's bands with spin–orbit coupling, as our own script fitted them to its levels and r²SCAN's", "program": "The DFT code and BoltzTraP2 26.3.1"}, "notes": ["BoltzTraP2 interpolated the bands from 187 k-points that symmetry leaves distinct, and misses further points near the edges by about 1 meV.", "Each mass is that of one parabolic band with as many holes and the same conductivity or Seebeck coefficient.", "The values without an axis are for grains of all orientations side by side.", "While one sign of carrier conducts, the coefficient depends on how the relaxation time changes with energy, and not on its length. The second set of values has scattering in proportion to the density of states, which in doped crystals missed measurements by more, nearly always falling short, and sometimes had the wrong sign.", "Doping only moves the Fermi level in the static crystal's bands, which is crude at 10²¹ per cm³. Phonon drag and polarons are left out, and whether the crystal can be so doped or so heated isn't calculated.", "The remaining notes are on the crystal's structure and ground state.", "r²SCAN puts Cu's and Ag's filled d levels too high, so such a compound's gap is typically 0.6 to 1.1 eV too narrow, and can close."], "caution": "Some of these results are doubtful; see the notes after them.", "values": {"net_doping_per_cm3": [1e+18, 1e+19, 1e+20, 1e+21], "seebeck_coefficient_microvolt_per_K": {"300 K": [733, 535, 340, 156], "600 K": [796, 598, 399, 201], "900 K": [820, 622, 423, 223]}, "seebeck_coefficient_with_scattering_by_density_of_states_microvolt_per_K": {"300 K": [646, 449, 261, 134], "600 K": [782, 584, 388, 206], "900 K": [828, 629, 431, 237]}, "seebeck_coefficient_by_axis_microvolt_per_K": {"a": {"300 K": [736, 538, 342, 158], "600 K": [796, 598, 400, 201], "900 K": [820, 622, 423, 222]}, "c": {"300 K": [722, 524, 329, 149], "600 K": [793, 595, 397, 200], "900 K": [821, 622, 424, 224]}}, "conductivity_over_relaxation_time_1e18_per_ohm_m_s": {"300 K": [0.014, 0.14, 1.4, 13], "600 K": [0.012, 0.12, 1.2, 11], "900 K": [0.011, 0.11, 1.1, 10]}, "conductivity_over_relaxation_time_by_axis_1e18_per_ohm_m_s": {"a": {"300 K": [0.018, 0.17, 1.7, 16], "600 K": [0.015, 0.15, 1.5, 14], "900 K": [0.013, 0.13, 1.3, 13]}, "c": {"300 K": [0.0078, 0.078, 0.77, 6.6], "600 K": [0.0061, 0.061, 0.61, 5.8], "900 K": [0.0055, 0.055, 0.55, 5.3]}}, "fermi_level_below_the_valence_band_top_eV": {"300 K": [-0.15, -0.09, -0.03, 0.05], "600 K": [-0.36, -0.24, -0.12, 0.01], "900 K": [-0.58, -0.41, -0.23, -0.03]}, "conductivity_mass_in_electron_masses": {"300 K": [2.0, 2.0, 2.0, 2.2], "600 K": [2.4, 2.4, 2.4, 2.5], "900 K": [2.7, 2.7, 2.7, 2.8]}, "seebeck_mass_in_electron_masses": {"300 K": [6.4, 6.4, 6.5, 6.5], "600 K": [5.2, 5.2, 5.2, 4.8], "900 K": [4.2, 4.2, 4.2, 3.9]}, "highest_power_factor_over_relaxation_time_1e10_W_per_m_K2_s": {"300 K": 31, "600 K": 45, "900 K": 51}, "doping_at_that_power_factor_per_cm3": {"300 K": 9e+20, "600 K": 1e+21, "900 K": 1e+21}, "seebeck_coefficient_at_that_power_factor_microvolt_per_K": {"300 K": 168, "600 K": 201, "900 K": 223}, "gap_of_these_bands_eV": 2.47}, "structure": {"cell": {"a": 5.818, "c": 10.997}, "sites": [["Ag", "2a", 0, 0, 0], ["Cd", "4d", 0, 0.5, 0.25], ["Al", "2b", 0, 0, 0.5], ["S", "8i", 0.2271, 0.2271, 0.3843]], "relaxed_in": "r²SCAN", "starting_structure": "a calculated one, made by putting other elements into a structure from the Materials Project or the Crystallography Open Database and relaxing it with the learned potential PET-OMat"}, "ground_state": {"method": "r²SCAN", "program": "dft", "energy_above_hull_meV_per_atom": 0, "magnetic_order": "none"}, "notes_on_the_results": {"notes": ["The bands are r²SCAN's, corrected by a fit to HSE06's own levels at 53 k-points. Near the edges the fit misses a point that is left out of it by about 2 meV, on average.", "The bands have a gap of 2.47 eV, against a gap of 1.80 eV in r²SCAN with spin–orbit coupling.", "Within 0.3 eV of their top, the valence bands have maxima at a point near k = (0.54, 0, 0.01) (4 valleys), at Γ (one valley, 0.03 eV lower) and at Γ (one valley, shared by 2 bands, 0.23 eV lower). Here k is in the reciprocal axes of the conventional cell. Valleys with a barrier of under 15 meV between them count as one.", "The highest power factor is sought among the dopings of 10¹⁷ to 10²¹ per cm³ that give the coefficient the carriers' own sign, and leave the Fermi level within 0.5 eV of the gap. At 600 and 900 K it is still rising at one of those limits."], "on_the_method": {"known_error": "In our only tests with gaps over 1 eV in r²SCAN, on three oxides and TiCoSb, whose gaps reach 2.2 eV, it fell short of all 14 measured coefficients, typically by a third."}}, "run_times": {"this_property": ["r²SCAN+SOC single point with band energies, 4 runs (8 atoms, 75 k-points): from 11 s (bands at 21 k-points) to 40 s (bands at 138 k-points) on 16 vCPUs (AMD EPYC), summing to 80 s.", "r²SCAN+SOC single point with band energies, 3 runs (8 atoms, 75 k-points): from 19 s to 23 s (both of those: bands at 5 k-points) on 4 vCPUs (AMD EPYC), summing to 62 s.", "Gaussian-process model of a hybrid's correction to the bands, 3 runs: 1 s each on 4 vCPUs (AMD EPYC), summing to 3 s.", "HSE06+SOC single point with band energies, 2 runs (8 atoms, 16 k-points, light settings): 2.5 min (bands at 20 k-points) and 2.7 min (bands at 28 k-points) on 16 vCPUs (AMD EPYC).", "BoltzTraP2, band interpolation and Boltzmann transport (8 atoms, 10 bands, 187 irreducible k-points): 4 s on 4 vCPUs (AMD EPYC).", "BoltzTraP2, band interpolation and search for valleys (8 atoms, 10 bands, 187 irreducible k-points): 2 s on 4 vCPUs (AMD EPYC).", "Together these used 1.8 vCPU-hours."]}}